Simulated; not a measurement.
{"formula": "La6CuSe5", "space_group": "C2/m", "property": "orbital make-up of the electronic states", "method": {"name": "r²SCAN+rVV10, with Löwdin's projections of the states", "program": "our DFT code", "known_error": "In our tests on 61 crystals, our DFT code and VASP agreed within 0.05 eV on a centre and 1 point on a share nine times in ten, but another choice of orbitals often changes a share by 10 to 60% of itself, and typically moves a centre by 0.1 eV, or by 0.3 for an early metal's d and 0.7 for a metal's p."}, "notes": ["Our DFT code projects the states on free atoms' orbitals, made orthogonal by Löwdin's method, and our own script averages over energy, so counts and shares are approximate.", "A shell's centre is the mean energy of the middle 80% of its filled states, over all its element's atoms, and its marks are the means around their 10% and 90% points. Its count includes its share of the bonds, so a formally empty shell has one too.", "Energies are from the Fermi level, and states are counted down to −12 eV, or −17 for La 5d and Se 4p. A shell may have gaps between its marks, so its centre is a mean and needn't be a level. Weight in a distant band can pull a mark far out, and the centre too.", "Densities of states are of both spins, and are converged to about 5%, except beside narrow peaks and in dips. Those at the Fermi level are averaged over about 0.1 eV, so beside a steep edge they take in its tail.", "The rest of the states lies in shells that aren't named, such as most elements' outer s, or in no orbital, as between the atoms. Most metals' empty p shells aren't projected on, so their neighbours' counts and shares take in part of that weight.", "The d shell of La is wide enough to take in part of the neighbours' states, so its weight in the filled states and at the Fermi level can be too high.", "The f shell of La is empty in the free atom, so its count is mixed in from other states, and its weight in the filled states and at the Fermi level depends much on the projection.", "These states are calculated without spin–orbit coupling, which would split Se 4p."], "values": {"filled_shells": {"La 5d": {"electrons_per_atom": 2.2, "centre_eV": -2.71, "lower_mark_eV": null, "upper_mark_eV": -0.3}, "La 4f": {"electrons_per_atom": 0.2, "centre_eV": -2.47, "lower_mark_eV": -4.5, "upper_mark_eV": -0.2}, "Cu 3d": {"electrons_per_atom": 9.6, "centre_eV": -3.18, "lower_mark_eV": -3.4, "upper_mark_eV": -3.1}, "Se 4p": {"electrons_per_atom": 4.4, "centre_eV": -4.27, "lower_mark_eV": -5.1, "upper_mark_eV": -3.5}}, "states_at_the_fermi_level_per_eV_per_atom": 0.56, "mean_states_per_eV_per_atom_in_ranges_from_the_fermi_level": {"−1.5 to 0 eV": 0.39, "−0.3 to 0 eV": 0.55, "0 to 0.3 eV": 0.58, "0 to 1.5 eV": 0.91}, "shares_at_the_fermi_level_percent": {"La 5d": 70, "La 4f": 11, "Se 4p": 6, "Cu 3d": 1, "the rest": 12}, "states_at_the_fermi_level_per_eV_per_atom_of_its_element": {"La 5d": 0.78, "La 4f": 0.13, "Cu 3d": 0.063, "Se 4p": 0.078}}, "structure": {"cell": {"a": 7.457, "b": 12.897, "c": 7.449, "beta": 109.54}, "sites": [["La", "4i", 0.2462, 0, 0.7519], ["La", "8j", 0.2459, 0.1645, 0.2461], ["Cu", "2a", 0, 0, 0], ["Se", "2d", 0, 0.5, 0.5], ["Se", "4g", 0, 0.3342, 0], ["Se", "4h", 0, 0.1702, 0.5]], "relaxed_in": "r²SCAN+rVV10", "starting_structure": "a calculated one from the Alexandria database"}, "ground_state": {"method": "r²SCAN+rVV10", "program": "our DFT code", "energy_above_hull_meV_per_atom": 20, "magnetic_order": "none"}, "notes_on_the_results": {"notes": ["Part of La 5d lies far down, among the s bands, which pull its lower mark down to −7.8 eV, so that isn't given as a value.", "Within 1.5 eV of the Fermi level the density of states, per eV and atom and averaged over about 0.1 eV, is highest (2.43) at the upper end of that range. Unaveraged, it is under 0.002, as in a gap or a very light band, from about −2.68 to −1.23 eV."]}, "run_times": {"this_property": ["Our DFT code, r²SCAN+rVV10 single point with density of states (12 atoms, 180 k-points, 1,210-point k-mesh for the density of states): 1.8 min on 16 vCPUs (AMD EPYC)."]}}